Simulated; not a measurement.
{"formula": "La2ScCu", "space_group": "P4mm", "property": "relaxed structure and formation energy", "method": {"name": "r²SCAN", "program": "dft", "known_error": "On alloys and other crystals with few anions or none in our tests, it missed measured formation enthalpies by 0.05 eV per atom and volumes by 1.5% on average. Its competing phases and elements may have used any of our builds. Put on one zero, their energies agreed within 0.13 meV per atom in nine of ten, but about one magnetic run in fifty ended in another state."}, "notes": ["A learned potential took the relaxation's first steps, and DFT finished it. No distortion of lower symmetry was looked for, except any that an order of spins or orbitals brings, so the crystal may be unstable against one.", "The hull is built from a list of measured and predicted phases of these elements, in the same method. Most of those were relaxed by a learned potential and then loosely by DFT, which in a few left the potential's cell as it was.", "In our tests the cohesive energies of 22 transition metals missed by 0.4 eV per atom on average, and a compound carries its elements' errors in proportion.", "The states at the Fermi level are averaged over about 0.1 eV.", "A label such as La1 counts that element's sites, in the structure's order.", "The formation energy is relative to double hcp La, hcp Sc (ferromagnetic in r²SCAN, unlike the real metal; the moments lower that metal by about 40 meV per Sc atom) and fcc Cu.", "Our list of phases has no other structure of this formula, so none was compared."], "caution": "Some of these results are doubtful; see the notes after them.", "structure": {"cell": {"a": 3.491, "c": 8.85}, "sites": [["La", "1a", 0, 0, 0], ["La", "1b", 0.5, 0.5, 0.337], ["Sc", "1a", 0, 0, 0.6269], ["Cu", "1b", 0.5, 0.5, 0.7698]], "relaxed_in": "r²SCAN", "before_relaxation": {"source": "a calculated one from the Alexandria database", "space_group": "P4mm", "cell": {"a": 3.501, "c": 8.818}, "sites": [["La", "1a", 0, 0, 0], ["La", "1b", 0.5, 0.5, 0.3343], ["Sc", "1a", 0, 0, 0.6238], ["Cu", "1b", 0.5, 0.5, 0.7702]]}}, "values": {"formation_energy_eV_per_atom": -0.041, "energy_above_hull_meV_per_atom": 94, "cohesive_energy_eV_per_atom": 3.99, "band_gap_eV": 0.0, "states_at_fermi_level_per_eV_per_atom": 1.1, "unenhanced_sommerfeld_coefficient_mJ_per_K2_per_mol_of_atoms": 2.59, "density_g_per_cm3": 5.95, "volume_Å3_per_atom": 26.96, "magnetic_order": "antiferromagnetic", "kind_of_order_is_decided_in_this_method": true, "net_moment_μB_per_formula_unit": 0.0, "dimensions_of_bonding": 3, "is_polar": true, "nearest_neighbours_Å": {"Sc–Cu": 2.77, "La–Cu": 3.2, "La–La": 3.49}, "neighbours": {"La1": "4 Cu at 3.20 Å, 1 Sc at 3.30 Å and 8 La (4 at 3.49 and 4 at 3.87 Å)", "La2": "8 La (4 at 3.49 and 4 at 3.87 Å), 4 Sc at 3.56 Å and 1 Cu at 3.83 Å", "Sc": "4 Cu at 2.77 Å, 5 La (1 at 3.30 and 4 at 3.56 Å) and 4 Sc at 3.49 Å", "Cu": "4 Sc at 2.77 Å and 4 La at 3.20 Å"}, "shortest_distances_of_other_pairs_Å": {"Cu–Cu": 3.49}, "lowest_mixture_of_other_formulas": [{"formula": "ScCu", "space_group": "Pm-3m", "share_of_atoms": 0.5, "formation_energy_eV_per_atom": -0.27, "structure_is_from": "the Materials Project"}, {"formula": "La", "share_of_atoms": 0.5}], "energy_above_that_mixture_meV_per_atom": 94}, "notes_on_the_results": {"notes": ["DFT often gives a metal weak moments that the real one lacks, so this one's may not be real."]}, "run_times": {"relaxation_and_ground_state": ["The learned potential PET-MAD, first guess at the structure, which DFT may not use (4 atoms): 17 s on 4 vCPUs (AMD EPYC).", "r²SCAN single point, 16 runs: from 11 s (4 atoms, 294 k-points, light settings) to 2.6 min (8 atoms, 150 k-points, spin-polarised, light settings) on 4 vCPUs (Intel Xeon), summing to 16 min.", "r²SCAN single point (8 atoms, 968 k-points, spin-polarised): 49 s on 16 vCPUs (AMD EPYC).", "r²SCAN relaxation (4 atoms, 384 k-points, spin-polarised, 7 steps): 2.8 min on 4 vCPUs (Intel Xeon).", "r²SCAN relaxation, 2 runs (4 atoms, spin-polarised): 43 s (1,960 k-points, 4 steps) and 5.7 min (1,936 k-points, 11 steps) on 16 vCPUs.", "r²SCAN single point with band energies (8 atoms, 968 k-points, bands at 130 k-points, spin-polarised): 2.0 min on 16 vCPUs (Intel Xeon).", "Together these used 3.7 vCPU-hours."]}}